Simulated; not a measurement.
{"formula": "C10H18Cl4N4O2W", "space_group": "C2/c", "property": "Bader charges", "method": {"name": "r²SCAN+rVV10, with Bader's analysis of the density", "program": "our DFT code", "known_error": "In our tests on over 100 crystals, our DFT code's and VASP's mean charges of an element differed by 0.01 e in the median, and by about 0.3 e at most, in perchlorates, where our DFT code's match a calculation with all the electrons."}, "notes": ["Sites are numbered by element in the order of the structure's list, and are given only where an element's atoms differ by 0.05 e or more.", "A Bader charge is not an oxidation state: in a salt it's usually smaller, and in an alloy it also counts how the atoms share the space.", "Our own script averages the atoms' charges, and gives any maximum of the density on a bond between two like atoms of a non-metal or metalloid to those atoms.", "The values leave out spin–orbit coupling.", "The remaining notes are on the crystal's structure and ground state.", "Without a U, the gap in r²SCAN+rVV10 of a compound with moments on an open d shell can be several times too narrow.", "The magnetic orders were compared without spin–orbit coupling, which is strong on W, and can change which is lowest.", "r²SCAN+rVV10 can choose the wrong magnetic order, or give one to a crystal that really has none."], "structure": {"cell": {"a": 13.873, "b": 8.251, "c": 15.434, "beta": 101.96}, "sites": [["N", "8f", 0.1125, 0.0973, 0.1117], ["N", "8f", 0.1617, 0.0708, 0.0463], ["H", "8f", 0.0051, 0.4593, 0.3503], ["H", "8f", 0.0158, 0.032, 0.6747], ["H", "8f", 0.0446, 0.2719, 0.559], ["H", "8f", 0.0791, 0.424, 0.7271], ["H", "8f", 0.1166, 0.2053, 0.146], ["H", "8f", 0.154, 0.3616, 0.366], ["H", "8f", 0.1713, 0.1309, 0.4659], ["H", "8f", 0.2276, 0.4389, 0.2936], ["H", "8f", 0.2193, 0.2257, 0.309], ["W", "4c", 0.25, 0.25, 0], ["C", "8f", 0.0351, 0.4645, 0.2184], ["C", "8f", 0.0606, 0.0334, 0.6255], ["C", "8f", 0.0763, 0.1525, 0.5668], ["C", "8f", 0.14, 0.0821, 0.5186], ["C", "8f", 0.179, 0.3398, 0.3043], ["O", "8f", 0.0981, 0.3261, 0.2312], ["Cl", "8f", 0.1327, 0.4484, 0.0145], ["Cl", "8f", 0.169, 0.1983, 0.8528]], "relaxed_in": "r²SCAN+rVV10", "starting_structure": "a measured one from the Crystallography Open Database"}, "values": {"mean_charges_e": {"N": -0.86, "H": 0.12, "W": 2.18, "C": 0.37, "O": -1.14, "Cl": -0.6}, "charges_of_unlike_sites_e": {"H1": 0.05, "H2": 0.12, "H3": 0.12, "H4": 0.05, "H5": 0.55, "H6": 0.03, "H7": 0.11, "H8": 0.04, "H9": 0.04, "C1": 0.48, "C2": 0.45, "C3": 0.01, "C4": 0.45, "C5": 0.47}, "mean_basin_volumes_Å3": {"N": 11.6, "H": 6.3, "W": 12.3, "C": 9.9, "O": 13.5, "Cl": 31.5}}, "ground_state": {"method": "r²SCAN+rVV10", "program": "our DFT code", "energy_above_hull_meV_per_atom": 307, "magnetic_order": "antiferromagnetic"}, "notes_on_the_results": {"notes": ["The basins leave out 2% of the cell, where the density is under 0.001 electrons per bohr³."]}, "run_times": {"this_property": ["Our DFT code, r²SCAN+rVV10 single point with Bader charges (156 atoms, 24 k-points, spin-polarised): 4.1 min on 16 vCPUs (Intel Xeon)."]}}